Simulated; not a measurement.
{"formula": "Nb2RhIr3", "space_group": "Cmmm", "property": "relaxed structure and formation energy", "method": {"name": "r²SCAN", "program": "dft", "known_error": "On alloys and other crystals with few anions or none in our tests, it missed measured formation enthalpies by 0.05 eV per atom and volumes by 1.5% on average. Its competing phases and elements may have used any of our builds. Put on one zero, their energies agreed within 0.13 meV per atom in nine of ten, but about one magnetic run in fifty ended in another state."}, "notes": ["A learned potential took the relaxation's first steps, and DFT finished it. No distortion of lower symmetry was looked for, except any that an order of spins or orbitals brings, so the crystal may be unstable against one.", "The values with spin–orbit coupling rest on a further run, with no atom moved. All the others leave it out.", "The hull is built from a list of measured and predicted phases of these elements, in the same method. Most of those were relaxed by a learned potential and then loosely by DFT, which in a few left the potential's cell as it was.", "In our tests the cohesive energies of 22 transition metals missed by 0.4 eV per atom on average, and a compound carries its elements' errors in proportion.", "The states at the Fermi level are averaged over about 0.1 eV.", "A label such as Ir1 counts that element's sites, in the structure's order.", "The formation energy is relative to bcc Nb, fcc Rh and fcc Ir.", "Our list of phases has no other structure of this formula, so none was compared."], "values": {"formation_energy_eV_per_atom": -0.628, "energy_above_hull_meV_per_atom": 3, "cohesive_energy_eV_per_atom": 7.24, "band_gap_eV": 0.0, "states_at_fermi_level_per_eV_per_atom": 0.51, "unenhanced_sommerfeld_coefficient_mJ_per_K2_per_mol_of_atoms": 1.19, "density_g_per_cm3": 15.81, "volume_Å3_per_atom": 15.15, "magnetic_order": "none", "formation_energy_with_spin_orbit_eV_per_atom": -0.626, "band_gap_with_spin_orbit_eV": 0.0, "states_at_fermi_level_with_spin_orbit_per_eV_per_atom": 0.49, "dimensions_of_bonding": 3, "is_polar": false, "nearest_neighbours_Å": {"Nb–Ir": 2.69, "Nb–Rh": 2.72}, "neighbours": {"Nb": "8 Ir (2 at 2.69, 4 at 2.75 and 2 at 2.88 Å), 2 Rh at 2.72 Å and 2 Nb at 2.99 Å [cuboctahedron]", "Rh": "4 Nb at 2.72 Å and 8 Ir (4 at 2.75 and 4 at 2.77 Å) [cuboctahedron]", "Ir1": "4 Nb at 2.69 Å, 4 Rh at 2.75 Å and 4 Ir at 2.80 Å [cuboctahedron]", "Ir2": "6 Nb (4 at 2.75 and 2 at 2.88 Å), 2 Rh at 2.77 Å and 4 Ir (2 at 2.80 and 2 at 2.82 Å) [cuboctahedron]"}, "shortest_distances_of_other_pairs_Å": {"Rh–Rh": 3.85}, "lowest_mixture_of_other_formulas": [{"formula": "NbIr3", "space_group": "P6_3/mmc", "share_of_atoms": 0.444, "formation_energy_eV_per_atom": -0.687, "structure_is_by_analogy": true}, {"formula": "NbIr", "space_group": "Cmcm", "share_of_atoms": 0.333, "formation_energy_eV_per_atom": -0.59}, {"formula": "NbRh3", "space_group": "P6_3/mmc", "share_of_atoms": 0.222, "formation_energy_eV_per_atom": -0.582, "structure_is_from": "the Materials Project"}], "energy_above_that_mixture_meV_per_atom": 3}, "structure": {"cell": {"a": 3.93, "b": 12.019, "c": 3.85}, "sites": [["Nb", "4i", 0, 0.3439, 0], ["Rh", "2a", 0, 0, 0], ["Ir", "2c", 0.5, 0, 0.5], ["Ir", "4j", 0, 0.1657, 0.5]], "relaxed_in": "r²SCAN", "before_relaxation": {"source": "a calculated one from the Alexandria database", "space_group": "Cmmm", "cell": {"a": 3.963, "b": 12.106, "c": 3.881}, "sites": [["Nb", "4i", 0, 0.343, 0], ["Rh", "2a", 0, 0, 0], ["Ir", "2c", 0.5, 0, 0.5], ["Ir", "4j", 0, 0.1658, 0.5]]}}, "notes_on_the_results": {"notes": ["The NbIr₃ in the mixture lies 9 meV per atom below a measured form, which is in space group Pm-3m (COD 1538111).", "No lower state came from starting with parallel or opposed spins."]}, "run_times": {"relaxation_and_ground_state": ["The learned potential PET-MAD, first guess at the structure, which DFT may not use (6 atoms): 13 s on 4 vCPUs (AMD EPYC).", "r²SCAN single point, 11 runs: from 6 s (6 atoms, 324 k-points, light settings) to 34 s (12 atoms, 200 k-points, spin-polarised, light settings) on 4 vCPUs, summing to 3.0 min.", "r²SCAN single point (12 atoms, 200 k-points, spin-polarised, light settings): 15 s on 16 vCPUs (AMD EPYC).", "r²SCAN relaxation (6 atoms, 400 k-points, 5 steps): 23 s on 4 vCPUs (AMD EPYC).", "r²SCAN single point with band energies (6 atoms, 480 k-points, bands at 375 k-points): 9 s on 16 vCPUs (AMD EPYC).", "r²SCAN single point with density of states (6 atoms, 192 k-points, 1,536-point k-mesh for the density of states): 15 s on 4 vCPUs (AMD EPYC).", "r²SCAN+SOC single point with density of states (6 atoms, 192 k-points, 1,536-point k-mesh for the density of states): 22 s on 16 vCPUs (AMD EPYC).", "Together these used 27 vCPU-minutes."]}}